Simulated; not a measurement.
{"formula": "Al2S3", "space_group": "I4_1/amd", "property": "self-trapping of a carrier as a small polaron", "of": {"carrier": "electron"}, "method": {"name": "r²SCAN supercell at one k-point, searched from several distortions in PBEsol, with the carrier's self-interaction avoided by taking its energy from an orbital of the distorted, neutral cell and its forces from a run with a twentieth of it", "program": "VASP 6.6.1, with our DFT code for the permittivities", "known_error": "In 34 cases in oxides and halides, of which only three were free holes, it agreed with measurement on whether a carrier traps itself."}, "notes": ["A starting distortion around a single atom was calculated for Al, and for no other element.", "Only a few of the crystal's bonds and sites were distorted, so a trap elsewhere isn't ruled out.", "The remaining notes are on the crystal's structure and ground state.", "The gap in r²SCAN is typically 20 to 30% too narrow, by our tests."], "structure": {"origin_choice": 2, "cell": {"a": 7.049, "c": 29.966}, "sites": [["Al", "8c", 0, 0, 0], ["Al", "8e", 0, 0.25, 0.2047], ["Al", "16h", 0, 0.0204, 0.6683], ["S", "16h", 0, 0.0072, 0.7496], ["S", "16h", 0, 0.013, 0.078], ["S", "16h", 0, 0.0192, 0.4131]], "relaxed_in": "r²SCAN", "starting_structure": "a calculated one from the Materials Project"}, "values": {"trapping_energy_eV": 0.0}, "ground_state": {"method": "r²SCAN", "program": "our DFT code", "energy_above_hull_meV_per_atom": 0, "magnetic_order": "none"}, "notes_on_the_results": {"notes": ["The supercell has 80 atoms, and its images lie 10.0 Å apart. In that cell, at one mean-value k-point, away from Γ, VASP relaxed four starting distortions with PBEsol, in which none bound the electron, and then the likeliest of them with r²SCAN. In r²SCAN, at that k-point, the undistorted cell's lowest empty orbital is 65% on Al and 35% on S, counting only what lies within spheres about the atoms, which would miss much of it if it is s-like.", "No self-trapped electron was found. From the likeliest starting structure it spread too far to count as localised in both functionals, even when the forces that it exerts on the atoms were artificially increased. So the trapping energy is given as 0. A large polaron, wider than the cell, isn't ruled out."]}, "run_times": {"this_property": ["Our DFT code, r²SCAN single point (40 atoms, 25 k-points): 17 s on 4 vCPUs (AMD EPYC).", "Our DFT code, r²SCAN DFPT Γ-point phonons, permittivity and Born charges with their ground state (40 atoms, 25 k-points, further k-points of its own for the field's response): 2.0 min on 16 vCPUs (AMD EPYC).", "pydefect, finite-size charge corrections: 3 s on 4 vCPUs (AMD EPYC)."]}}